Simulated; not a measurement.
{"formula": "C28H14Cl2N4", "space_group": "P-1", "property": "relaxed structure and formation energy", "method": {"name": "r²SCAN+rVV10", "program": "dft", "known_error": "On molecular and organic crystals with hydrogen in our tests, none with a Hubbard U, it put 14 formation energies 0.1 eV per atom below their measured enthalpies, and made volumes 5% too small, on average. Its competing phases and elements may have used any of our builds. Put on one zero, their energies agreed within 0.13 meV per atom in nine of ten, but about one magnetic run in fifty ended in another state."}, "notes": ["The hull is built from a list of measured and predicted phases of these elements, in the same method. Most of those were relaxed by a learned potential and then loosely by DFT, which in a few left the potential's cell as it was.", "The formation energy leaves out zero-point energy, which matters with so much hydrogen.", "The cohesive energy is relative to free atoms, and not to free molecules.", "An organic compound can lie far above the hull and still keep, since its bonds change only over high barriers.", "The groups are judged by their atoms' distances, and leave out bonds to metals.", "A label such as C1 counts that element's sites, in the structure's order.", "The formation energy is relative to graphite, H₂ molecules, N₂ molecules and Cl₂ molecules.", "Our list of phases has no other structure of this formula, so none was compared."], "caution": "Some of these results are doubtful; see the notes after them.", "values": {"formation_energy_eV_per_atom": 0.08, "energy_above_hull_meV_per_atom": 317, "cohesive_energy_eV_per_atom": 5.55, "band_gap_eV": 0.2, "gap_is_direct": true, "least_direct_gap_eV": 0.2, "density_g_per_cm3": 1.57, "volume_Å3_per_atom": 10.51, "magnetic_order": "none", "covalent_groups_of_non_metals_per_formula_unit": {"C8H2Cl2N4": 1, "C20H12": 1}, "dimensions_of_bonding": 0, "is_polar": false, "nearest_neighbours_Å": {"C–H": 1.08, "C–N": 1.17, "C–C": 1.36, "C–Cl": 1.72}, "neighbours": {"C1": "2 N at 1.17 and 1.30 Å (174° apart)", "C2": "1 N at 1.32 Å and 2 C at 1.43 and 1.44 Å", "C3, C5, C6, C7, C8, C11 and C14": "1 H at 1.08 Å and 2 C at 1.36 to 1.43 Å (C–C–C 120 to 122°)", "C4": "2 C at 1.36 and 1.44 Å (121° apart) and 1 Cl at 1.72 Å", "C9, C10, C12 and C13": "3 C at 1.40 to 1.45 Å", "H1, H2, H3, H4, H5, H6 and H7": "1 C at 1.08 Å", "N1": "1 C at 1.17 Å", "N2": "2 C at 1.30 and 1.32 Å (120° apart)", "Cl": "1 C at 1.72 Å"}, "lowest_mixture_of_other_formulas": [{"formula": "C", "share_of_atoms": 0.583}, {"formula": "NH4Cl", "space_group": "P-43m", "share_of_atoms": 0.25, "formation_energy_eV_per_atom": -0.706, "structure_is_from": "the Materials Project"}, {"formula": "NH3", "space_group": "P2_13", "share_of_atoms": 0.167, "formation_energy_eV_per_atom": -0.365, "structure_is_from": "the Materials Project"}], "energy_above_that_mixture_meV_per_atom": 317}, "measured": ["Measured at 274 K: a = 7.339 Å, b = 8.135 Å, c = 9.973 Å, α = 67.93°, β = 77.10° and γ = 87.43° (Sanada et al., The Journal of Physical Chemistry C, 2019; COD 1554134). The relaxed volume is 6.1% smaller. In the measured cell, the relaxed fractional coordinates put every atom but H within 0.14 Å of its measured place, and every H within 0.25 Å. A measured place of H is often rough, above all where it was found with X-rays, which hardly see H and put it too near the atom that it is bonded to.", "Measured: volume 11.19 Å³/atom (274 K, diffraction)."], "structure": {"cell": {"a": 7.16, "b": 7.974, "c": 9.803, "alpha": 67.23, "beta": 78.04, "gamma": 86.92}, "sites": [["C", "2i", 0.0051, 0.2426, 0.242], ["C", "2i", 0.0263, 0.9514, 0.8719], ["C", "2i", 0.0678, 0.1709, 0.9816], ["C", "2i", 0.0944, 0.1252, 0.8593], ["C", "2i", 0.2347, 0.756, 0.3973], ["C", "2i", 0.2826, 0.7306, 0.2616], ["C", "2i", 0.2924, 0.9131, 0.4062], ["C", "2i", 0.3694, 0.6878, 0.9711], ["C", "2i", 0.3885, 0.8625, 0.1311], ["C", "2i", 0.4057, 0.0467, 0.2797], ["C", "2i", 0.4176, 0.6658, 0.8338], ["C", "2i", 0.434, 0.8399, 0.988], ["C", "2i", 0.4536, 0.0231, 0.1398], ["C", "2i", 0.47, 0.2049, 0.2897], ["H", "2i", 0.118, 0.3023, 0.9704], ["H", "2i", 0.1478, 0.6539, 0.4953], ["H", "2i", 0.2321, 0.6069, 0.2583], ["H", "2i", 0.2522, 0.9369, 0.5099], ["H", "2i", 0.2808, 0.5836, 0.0659], ["H", "2i", 0.3666, 0.5458, 0.8245], ["H", "2i", 0.4293, 0.2218, 0.3965], ["N", "2i", 0.0505, 0.3788, 0.2468], ["N", "2i", 0.0526, 0.9141, 0.749], ["Cl", "2i", 0.2145, 0.2716, 0.6866]], "relaxed_in": "r²SCAN+rVV10", "before_relaxation": {"source": "a measured one from the Crystallography Open Database", "space_group": "P-1", "cell": {"a": 7.339, "b": 8.135, "c": 9.973, "alpha": 67.93, "beta": 77.1, "gamma": 87.43}, "sites": [["C", "2i", 0, 0.2455, 0.2343], ["C", "2i", 0.0277, 0.9504, 0.874], ["C", "2i", 0.0691, 0.1686, 0.9802], ["C", "2i", 0.0966, 0.123, 0.8615], ["C", "2i", 0.2371, 0.759, 0.392], ["C", "2i", 0.2843, 0.7359, 0.2564], ["C", "2i", 0.2938, 0.9103, 0.4026], ["C", "2i", 0.3763, 0.6936, 0.9687], ["C", "2i", 0.3882, 0.8641, 0.1298], ["C", "2i", 0.4039, 0.044, 0.2784], ["C", "2i", 0.4253, 0.6734, 0.8319], ["C", "2i", 0.4365, 0.8423, 0.9863], ["C", "2i", 0.452, 0.0221, 0.1392], ["C", "2i", 0.4675, 0.1995, 0.2888], ["H", "2i", 0.1134, 0.2795, 0.9687], ["H", "2i", 0.1668, 0.6708, 0.4754], ["H", "2i", 0.2449, 0.6318, 0.2512], ["H", "2i", 0.2594, 0.9254, 0.4927], ["H", "2i", 0.302, 0.6056, 0.0495], ["H", "2i", 0.3841, 0.5721, 0.8234], ["H", "2i", 0.4357, 0.215, 0.3788], ["N", "2i", 0.0407, 0.3781, 0.2374], ["N", "2i", 0.058, 0.9142, 0.7542], ["Cl", "2i", 0.216, 0.2648, 0.6908]]}}, "notes_on_the_results": {"notes": ["DFT reaches this structure both by itself and after a learned potential has taken the relaxation's first steps. No distortion of lower symmetry was looked for, except any that an order of spins or orbitals brings, so the crystal may be unstable against one.", "With a gap as narrow as this crystal's, r²SCAN+rVV10 can put the wrong valley lowest, as it does in Ge.", "Its volume ends 6% smaller than in the measured structure from which it began. The calculation leaves out thermal and zero-point expansion.", "The strongest bonds, judged by their lengths, form separate C₂₀H₁₂ and C₈H₂N₄Cl₂ groups, and the shortest contact between those is H–N at 2.32 Å. Between atoms other than H it is C–N at 3.14 Å.", "No moments survive from a start with parallel spins.", "The band gap is direct, at the zone-boundary point k = (0, 0, 0.5). The valence bands are as high at a point near k = (0, 0.26, 0.49), to within 0.01 eV. The conduction bands are as low at Γ, to within 0.01 eV. Here k is in the reciprocal axes of the conventional cell.", "In r²SCAN+rVV10, a gap as narrow as this crystal's is often half the real one, or less."]}, "run_times": {"relaxation_and_ground_state": ["The learned potential PET-MAD, first guess at the structure, which DFT may not use (48 atoms): 50 s on 4 vCPUs (AMD EPYC).", "r²SCAN+rVV10 single point, 4 runs (48 atoms): from 8 s (36 k-points, light settings) to 20 s (18 k-points, spin-polarised) on 16 vCPUs (AMD EPYC), summing to 54 s.", "r²SCAN+rVV10 relaxation, 5 runs (48 atoms): from 18 s (18 k-points, 8 steps) to 71 s (80 k-points, 14 steps) on 16 vCPUs (AMD EPYC), summing to 2.9 min.", "r²SCAN+rVV10 single point with band energies, 3 runs (48 atoms, 48 k-points): from 15 s (bands at 15 k-points) to 26 s (bands at 156 k-points) on 16 vCPUs (AMD EPYC), summing to 58 s.", "Together these used 80 vCPU-minutes."]}}